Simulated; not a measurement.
{"material": "amorphous Ta₆₁Bi₃₉ oxide", "nominal_atomic_percent": {"Bi": 12.54, "O": 67.85, "Ta": 19.61}, "how_its_cells_were_made": "The learned potential PET-MAD-S 1.6 cooled 6 melts of about 100 atoms (starting temperature 4300 to 4400 K) at 96 to 98 K/ps, with its pressure corrected to DFT's, to 45% of their starting temperature, and then to 300 K in a few ps. VASP, in r²SCAN+rVV10 without spin, then relaxed each glass's atoms and volume at 0 K. Springs kept the hot anions from pairing. So fast a quench leaves more disorder than a real glass has, and the composition may really crystallise or unmix.", "cell": "Number 4 of 6. One cell's values scatter about the glass's.", "atoms_in_the_cell": {"Bi": 13, "O": 67, "Ta": 19}, "structure": {"method": "A learned potential's quench, last relaxed in r²SCAN+rVV10 by our DFT code.", "cubic_cell_side_angstrom": 11.248, "positions_angstrom": {"Bi": [[6.42, 6.05, 9.53], [0.02, 2.25, 3.04], [1.48, 5.24, 1.63], [10.7, 9.09, 7.24], [1.26, 10.41, 4.53], [6.52, 1.99, 10.55], [7.04, 9.93, 9.17], [9.68, 5.24, 7.69], [2.11, 6.99, 9.09], [4.65, 5.12, 5.23], [1.72, 3.53, 6.82], [3.36, 2.25, 3.47], [9.84, 6.98, 10.77]], "O": [[0.36, 1.81, 7.33], [3.86, 9.57, 5.26], [0.72, 7.31, 0.55], [10.64, 5.6, 3.74], [11.21, 0.98, 9.93], [5.58, 3.04, 1.48], [3.31, 1.22, 10.55], [5.34, 3.76, 10.01], [11.08, 9.04, 9.7], [2.6, 5.56, 5.64], [10.76, 0.15, 3.32], [1.78, 6.63, 3.18], [8.38, 1.52, 3.99], [3.91, 3.03, 5.5], [7.96, 3.32, 0.51], [6.02, 6.14, 0.37], [4.07, 10.09, 8.96], [2.07, 4.9, 8.52], [3.0, 8.81, 11.17], [8.54, 5.22, 9.88], [1.77, 1.28, 4.46], [3.25, 7.73, 7.49], [7.28, 7.97, 9.73], [1.69, 1.59, 1.74], [0.1, 5.0, 6.26], [1.83, 3.78, 3.36], [10.8, 2.49, 0.62], [8.86, 2.06, 6.77], [9.68, 10.94, 8.39], [5.84, 9.22, 6.91], [5.94, 1.24, 8.53], [5.5, 11.1, 3.52], [10.81, 6.57, 8.83], [6.33, 8.7, 4.43], [10.42, 10.6, 5.71], [7.91, 10.3, 2.73], [7.82, 6.82, 4.5], [1.68, 10.81, 11.12], [8.67, 8.04, 7.05], [1.69, 10.05, 7.12], [3.61, 2.9, 8.22], [7.68, 10.48, 5.52], [9.38, 8.92, 3.95], [6.39, 8.73, 1.72], [4.23, 0.26, 6.6], [8.65, 2.05, 9.69], [3.52, 4.68, 0.63], [6.24, 6.44, 6.84], [8.5, 10.32, 10.73], [1.84, 3.32, 10.54], [3.95, 5.99, 9.65], [7.12, 1.03, 1.51], [6.27, 3.43, 6.81], [10.79, 9.95, 0.94], [7.05, 4.84, 2.54], [1.81, 9.4, 2.61], [8.69, 6.9, 2.12], [10.42, 3.56, 8.93], [5.81, 10.6, 10.9], [6.32, 2.98, 3.99], [6.24, 1.17, 5.78], [0.57, 7.84, 5.54], [4.21, 10.86, 1.42], [10.48, 5.09, 0.33], [9.16, 3.62, 2.67], [4.4, 5.4, 3.12], [8.39, 4.35, 5.11]], "Ta": [[7.53, 2.71, 5.54], [7.07, 7.86, 6.12], [0.96, 6.22, 4.83], [6.11, 10.6, 1.71], [10.01, 1.6, 8.2], [9.58, 3.59, 10.79], [5.29, 4.92, 1.55], [7.78, 8.31, 3.06], [5.67, 10.57, 5.31], [9.11, 10.84, 4.29], [8.78, 5.38, 3.43], [10.31, 10.53, 10.44], [1.3, 9.08, 0.92], [3.46, 9.57, 7.15], [3.73, 10.58, 10.79], [1.42, 1.59, 11.14], [3.48, 4.15, 9.84], [4.96, 1.97, 7.18], [7.41, 2.72, 2.44]]}}, "density": {"method": "The volume that VASP's r²SCAN+rVV10 gave after the learned potential's quench.", "known_error": "It was 4% from the measured density (root mean square) in 45 oxide glasses and dense films.", "g_per_cm3": 8.43}, "thermal_conductivity": {"method": "Calculated by the harmonic theory of Allen and Feldman, in r²SCAN+rVV10 without spin, by our plane-wave PAW DFT code. That relaxed the cell's atoms again at its volume, to 0.003 eV/Å, and found its force constants by perturbation theory, at 500 eV and Γ. They were interpolated to 4×4×4 wavevectors, with the long-ranged forces of the Born charges. A mode's diffusivity sums its couplings to the others by the heat flux, and we gave that sum's delta function a Gaussian's standard deviation of 0.99 meV, which is four spacings of the lower half of the modes. The modes have Bose–Einstein statistics, and the structure is frozen at every temperature. Anharmonicity, the long free paths of sound waves, any electrons' heat and a film's interfaces are left out.", "known_error": "It usually reads low, and it failed its check on films. For about 55 bulk oxide glasses at room temperature, it gave a median 0.8 of the measured value, and 0.65 to 1.1 for eight in ten. About a quarter of those were measured as diffusivities, which we multiplied by our own heat capacities. For 19 oxide and nitride films the median was 0.8 too, but that range was 0.5 to 1.6, and it predicted the changes between one laboratory's films no better than assuming none. In–Zn and In–Ga–Zn oxides read 0.45 to 0.75, and no oxide of Hf or Zr could be checked. Other temperatures are nearly unchecked, and the cold values can be much lower still, as Si₃N₄'s was at 100 K.", "at_300_k_w_per_m_k": 0.632, "along_x_y_and_z_at_300_k_w_per_m_k": [0.627, 0.612, 0.656], "by_temperature_w_per_m_k": {"100 K": 0.335, "150 K": 0.444, "200 K": 0.526, "250 K": 0.587, "300 K": 0.632, "400 K": 0.689, "500 K": 0.722, "600 K": 0.742}}, "dielectric_response": {"method": "Perturbation theory in r²SCAN+rVV10 by our DFT code, on a shifted 2×2×2 mesh, with the ions' part from the harmonic modes at Γ. One soft mode can dominate that part in a cell.", "known_error": "These weren't themselves checked against measurements. In 356 oxide cells both constants were a median 2% above those of a method in VASP, whose static constant erred by about 25% against measured oxides. That one was 1.6 to 1.8 times too high for five of nine films with much La or Zr, and only 0.4 to 0.6 of the four highest measured constants, those of Nb₂O₅, SrTa₂O₆, LaLuO₃ and a bismuth borate.", "electronic_dielectric_constant": 4.86, "static_dielectric_constant": 26.5, "mean_born_charges_e": {"Bi": 4.41, "O": -2.56, "Ta": 6.02}}, "run_times": ["r²SCAN+rVV10 relaxation, perturbation theory with a field and Allen–Feldman sums in our DFT code (99 atoms): 679 s on 16 vCPUs (AMD EPYC)."]}